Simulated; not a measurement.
{"formula": "Sr2ZnPdO5", "space_group": "Cmc2_1", "property": "point defect", "of": {"defect": "interstitial O"}, "method": {"name": "r²SCAN supercell at one k-point, searched from several starting structures in PBEsol, corrected for its size, and set against HSE06's band edges", "program": "VASP 6.6.1, with our DFT code for the band edges and the permittivity, and pydefect 0.10.1 for the correction"}, "notes": ["Charges from 0 to −2 were calculated, in a supercell of 90 atoms whose images lie 10.3 Å apart. There, at one mean-value k-point, away from Γ, VASP relaxed ten defect structures with PBEsol, and then, with r²SCAN, the best at each charge that the defect held. A relaxation stops, often at its first step in the second functional, once it is predicted to gain under 4 meV more in the first or 8 meV in the second, and that gain is counted. One that runs out of steps may have up to 50 meV left. The size correction (after Kumagai and Oba) uses a static permittivity of 12.5 to 17.6 by axis.", "Each charge's spin was chosen at a k-point that splits degenerate levels, and in PBEsol unless another came close there, so a higher one may be the true one. Only its likeliest places were calculated, so a lower one may have been missed. Only the nearest neighbours are listed, so longer bonds may be left out.", "The remaining notes are on the crystal's structure and ground state.", "The gap of an oxide of Zn, Cd, In or tetravalent Sn in r²SCAN is often half the real one."], "caution": "Some of these results are doubtful; see the notes after them.", "structure": {"cell": {"a": 3.28, "b": 14.184, "c": 10.296}, "sites": [["Sr", "4a", 0, 0.0998, 0], ["Sr", "4a", 0, 0.1297, 0.3717], ["Zn", "4a", 0, 0.4496, 0.2193], ["Pd", "4a", 0, 0.2174, 0.6521], ["O", "4a", 0, 0.0723, 0.6232], ["O", "4a", 0, 0.2745, 0.0289], ["O", "4a", 0, 0.2989, 0.2735], ["O", "4a", 0, 0.358, 0.678], ["O", "4a", 0, 0.4989, 0.3881]], "relaxed_in": "r²SCAN", "starting_structure": "a calculated one from the Alexandria database"}, "values": {"host_band_gap_eV": 1.92, "stable_charges": [0], "further_charges_may_be_stable": true, "transition_levels": [], "formation_energy_with_fermi_level_at_valence_band_top_eV": {"0": 1.18}, "formation_energy_with_fermi_level_in_mid_gap_eV": 1.18, "growth_for_these_energies": {"chemical_potentials_from_elements_at_0_K_eV": {"O": -0.39}, "in_equilibrium_with": ["the phases into which the crystal would decompose, in its place", "solid ZnO from the Materials Project", "solid Sr₂Pd₃O₈ from Alexandria", "solid Sr₃ZnPdO₆ (structure by analogy)", "solid SrPd₃O₄ from the Materials Project"]}}, "ground_state": {"method": "r²SCAN", "program": "our DFT code", "energy_above_hull_meV_per_atom": 63, "magnetic_order": "none"}, "notes_on_the_results": {"notes": ["Aligned by the mean electrostatic potential, HSE06's valence-band top lies 0.91 eV below r²SCAN's, and its conduction-band bottom 0.35 eV above r²SCAN's, whose gap is 0.65 eV with the supercell's settings. Unless it is said below, a deep level stays put while those edges move, so its depth changes by that edge's shift.", "At a charge of −2, with two unpaired electrons and 55% of the atoms' spin on three Pd, it has 1 O at 1.40 Å. At a charge of 0, it has 1 O at 1.45 Å.", "By these energies the crystal can't form from O₂ at 1000 K and 1 bar (−1.10 eV for O), so, of the growths that its competing phases allow, the one that needs the least of that gas is taken, whether or not it is the best. These energies put the crystal 63 meV per atom above its competing phases of other formulas, so it is taken as level with them, which narrows the chemical potentials' range or fixes them. From its element at 0 K, whatever else that would form, it costs 0.39 eV less.", "The following capture's numbers are only for information, and aren't settled, since the energy of one of its two charges isn't. At a charge of −2 the defect can capture a hole from the valence-band top, which frees 1.74 eV. The atoms then move, by 2.7 amu^½ Å in mass-weighted distance, and give 0.53 eV to phonons, so the emission peaks at 1.22 eV. Of that relaxation, 0.16 eV is the correction for the cell's size, mostly for the ions' polarisation beyond it. The motion and its forces are only those within the cell. By the forces that set off that motion, the phonons' mean energy is 34 meV, and so the Huang–Rhys factor is 16. That makes the band 0.31 eV wide at half its height in the cold, and 0.41 eV at 300 K. The two states' parabolas cross 0.70 eV up, which is the classical barrier to capture without light. Any error in HSE06's gap passes into these energies. This capture is at the level (−1/−2), 1.74 eV above the valence-band top and 0.17 eV below the conduction-band bottom. That isn't among the levels above, since the state at a charge of −1 misses being stable by 0.01 eV where it comes nearest. In that state, with one unpaired electron and 54% of the atoms' spin on two Pd, it has 1 O at 1.40 Å.", "No run was made at a positive charge, since the search stops where PBEsol shows no level of the defect's own for more holes, so such a state isn't ruled out.", "At a charge of −2, but for the move of the conduction-band bottom to HSE06's, electrons are bound hardly more deeply than in the perfect crystal, if at all, and may lie on the host. So that charge isn't counted. Whether a charge more negative than 0 is stable isn't known, since that turns on an energy that this method can't give.", "These numbers aren't settled, and are only for information. With the Fermi level at the valence-band top, the formation energy came out at 2.94 eV at a charge of −1 and 4.68 eV at −2. Counted from the valence-band top, the runs put the level (0/−2) at 1.75 eV.", "No growth is in equilibrium with so unstable a crystal. Its own atoms' chemical potentials are on average 0.06 eV higher than those that are used, and one element's may be many times that, which would shift the formation energies, but not the levels."], "on_the_method": {"known_error": "This sort of defect wasn't checked systematically, but donors' levels deeper than 0.1 eV were 0.4 eV from measured ones on average, and anion vacancies' 0.6 eV; formation energies were 0.5 eV off for Schottky and Frenkel pairs, nearly all in halides, and a like calculation of neutral oxygen vacancies was 0.8 eV off."}}, "run_times": {"this_property": ["Our DFT code, r²SCAN single point (18 atoms, 81 k-points): 49 s on 4 vCPUs (Intel Xeon).", "Our DFT code, HSE06 single point with band energies (18 atoms, 80 k-points, bands at 4 k-points): 2.2 min on 16 vCPUs (AMD EPYC).", "Our DFT code, r²SCAN single point with band energies (18 atoms, 80 k-points, bands at 4 k-points): 23 s on 4 vCPUs (Intel Xeon).", "Our DFT code, r²SCAN DFPT Γ-point phonons, permittivity and Born charges with their ground state (18 atoms, 120 k-points, further k-points of its own for the field's response): 76 s on 16 vCPUs (AMD EPYC).", "pydefect, finite-size charge corrections, 9 runs: 2 to 3 s each on 4 vCPUs, summing to 20 s.", "Its runs, timed or not, include those on the perfect crystal, and any on an element, but not those behind its hull of competing phases."]}}